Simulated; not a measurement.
{"material": "amorphous Ta₅₄Si₃₄Ti₁₂ oxide", "family": "optical oxide films and glasses", "design": {"base": "Ta", "second": "Si", "second_percent": 34, "third": "Ti", "third_percent": 12, "fourth": null, "fourth_percent": 0}, "nominal_atomic_percent": {"O": 69.42, "Si": 10.4, "Ta": 16.51, "Ti": 3.67}, "method": "One cell of this glass, which learned potentials quenched from the melt and DFT then relaxed. One cell's values scatter about the glass's. Springs kept the hot anions from pairing. So fast a quench leaves more disorder than a real glass has, and the composition may really crystallise or unmix. VASP then calculated the cells in r²SCAN+rVV10 at one k-point, without spin. A cell counts as relaxed if no force is over 0.15 eV/Å. A learned potential proposes how the ions follow a strain or a field, and directions in which it slides are pinned. That can leave one cell's modulus a fifth too high. The moduli are Voigt's averages, an upper bound. Neighbours are counted within 1.32 times the cation's usual distance to its three nearest anions, and their means are over the cations. The mean bond length averages each kind of bond's median. The formation energy is from the elements' crystals and molecules, whose runs had their own cutoff and k-meshes, with no correction. The electrons' responses are plain r²SCAN's. The spectrum is of independent electrons on a finer mesh, with the empty bands raised by HSE06's shift. Tauc's line is fitted where α is 30,000 to 200,000 per cm, and no gap is given where it ends well below the cells' lowest transitions. The index is at 633 nm, from ε∞ in a finite field, with that spectrum's dispersion.", "check_against_measurements": {"summary": "Against measurements on dense films and bulk glasses of oxides and oxynitrides, this method's mean error, and its root-mean-square error in a change, were: density 1% low and 5% (45 cases); Young's modulus 18% low and 21% (29 cases); index 1% high and 3% (34 cases); dielectric constant κ 3% low and 37% (76 cases); Tauc gap 13% low and 23% (31 cases, and 1 with no value). Over amorphous materials of all sorts, they were 1% high and 2% for 50 bond lengths, and 1% high and 13% for 53 coordination numbers. No formation energy or thermal conductivity was compared.", "properties": {"density": {"bar": "met", "least_change_taken_as_resolved": "12%"}, "Young's modulus": {"bar": "missed, with an error in a change of 21% (23% among films), against a bar of 11% and 64% for predicting no change", "least_change_taken_as_resolved": "26%"}, "refractive index": {"bar": "missed, with an error in a change of 4.1% among films, against a bar of 3.5% and 19% for predicting no change", "least_change_taken_as_resolved": "7%"}, "dielectric constant κ": {"bar": "missed, with an error in a change of 37% (45% among films), against a bar of 15% and 90% for predicting no change", "least_change_taken_as_resolved": "57%"}, "Tauc gap": {"bar": "missed, with an error in a change of 23%, against a bar of 9% and 39% for predicting no change", "least_change_taken_as_resolved": "26%"}, "mean bond length": {"bar": "missed, with an error in a change of 2.7% among films, against a bar of 2% and 22% for predicting no change", "least_change_taken_as_resolved": "4%"}, "mean coordination number": {"bar": "missed, with an error in a change of 13% (15% among films), against a bar of 10% and 69% for predicting no change", "least_change_taken_as_resolved": "17%"}}}, "atoms_in_the_cell": {"O": 70, "Si": 11, "Ta": 16, "Ti": 4}, "density_g_per_cm3": 5.244, "youngs_modulus_gpa": 66.468, "mean_coordination": 4.774, "mean_bond_length_angstrom": 1.832, "formation_energy_ev_per_atom": -2.986, "bulk_modulus_gpa": 62.196, "shear_modulus_gpa": 25.141, "failures": [], "structure_from_the_learned_potential": {"cubic_cell_side_angstrom": 11.339, "positions_angstrom": {"O": [[5.48, 9.225, 6.75], [6.611, 1.215, 2.085], [3.393, 9.626, 8.375], [5.726, 1.953, 7.41], [1.748, 2.035, 2.274], [4.083, 10.407, 3.408], [8.071, 6.458, 9.448], [9.238, 2.24, 1.466], [7.888, 1.956, 6.118], [10.006, 6.882, 4.637], [10.196, 6.78, 10.998], [7.964, 10.753, 11.026], [5.707, 1.214, 4.725], [7.583, 7.59, 5.569], [3.424, 3.408, 6.587], [8.221, 5.151, 5.438], [3.372, 1.503, 8.886], [4.053, 11.336, 6.561], [9.04, 4.996, 1.259], [2.253, 2.354, 11.143], [8.791, 7.567, 1.744], [4.998, 4.366, 8.697], [10.11, 8.787, 9.009], [0.753, 10.093, 7.923], [5.953, 5.891, 4.064], [8.803, 1.033, 3.947], [10.17, 3.278, 6.83], [9.341, 9.425, 6.401], [1.892, 4.261, 9.06], [1.584, 8.15, 9.67], [0.101, 5.92, 8.633], [7.2, 10.42, 5.124], [1.865, 10.796, 10.104], [11.117, 6.624, 2.261], [8.305, 2.051, 10.17], [2.675, 1.932, 4.642], [1.182, 7.789, 4.228], [7.586, 10.088, 2.465], [7.076, 8.435, 11.296], [3.65, 6.087, 10.179], [6.455, 3.431, 0.803], [11.077, 0.259, 2.326], [3.503, 5.231, 4.616], [11.107, 1.185, 10.498], [5.332, 7.585, 9.0], [1.484, 9.601, 2.13], [1.045, 4.381, 6.266], [10.353, 3.827, 9.547], [4.25, 1.978, 1.462], [2.103, 10.273, 4.853], [2.753, 7.194, 2.248], [7.535, 3.8, 3.436], [9.477, 6.657, 7.203], [5.861, 1.232, 10.816], [4.022, 7.817, 4.446], [11.28, 3.336, 0.92], [6.008, 3.714, 5.511], [1.231, 5.803, 0.162], [8.781, 0.04, 8.489], [3.038, 4.282, 1.494], [10.849, 2.618, 4.16], [10.265, 9.7, 0.805], [5.802, 10.938, 8.708], [10.527, 0.512, 6.41], [10.53, 9.122, 3.262], [2.682, 6.466, 7.85], [0.785, 2.073, 8.256], [1.301, 4.55, 3.455], [7.596, 8.947, 8.289], [5.033, 6.323, 6.456]], "Si": [[11.016, 7.632, 3.674], [1.889, 9.581, 8.985], [6.908, 4.709, 4.62], [9.786, 6.437, 1.171], [4.632, 6.383, 4.9], [11.249, 10.003, 2.077], [4.7, 10.28, 7.678], [8.857, 6.604, 5.737], [2.837, 2.694, 1.261], [6.306, 2.184, 5.934], [5.767, 1.942, 0.912]], "Ta": [[10.153, 10.33, 7.709], [1.721, 1.29, 9.722], [8.371, 9.299, 1.011], [2.299, 3.852, 5.029], [9.868, 6.961, 9.064], [3.475, 0.202, 4.805], [1.805, 5.664, 1.936], [1.897, 6.217, 9.717], [7.273, 0.451, 9.707], [0.313, 3.933, 8.05], [10.003, 2.575, 10.858], [9.722, 1.945, 5.638], [2.68, 8.861, 3.53], [11.199, 2.122, 2.387], [4.44, 6.125, 8.27], [7.21, 0.232, 3.666]], "Ti": [[6.977, 7.9, 9.559], [7.293, 9.123, 6.425], [4.266, 2.852, 8.018], [7.978, 3.585, 1.744]]}}, "structure_relaxed_by_dft": {"cubic_cell_side_angstrom": 11.266, "positions_angstrom": {"O": [[5.584, 9.36, 6.653], [6.567, 1.385, 2.283], [3.435, 9.524, 8.352], [5.816, 1.964, 7.315], [1.583, 1.981, 2.366], [4.035, 10.217, 3.318], [8.016, 6.445, 9.46], [9.041, 2.234, 1.405], [7.816, 1.815, 5.533], [9.865, 6.774, 4.556], [10.136, 6.877, 10.9], [8.062, 10.732, 10.934], [5.612, 0.977, 4.709], [7.543, 7.666, 5.492], [3.3, 3.304, 6.506], [7.991, 5.152, 5.514], [3.298, 1.462, 8.832], [3.962, 0.062, 6.597], [8.973, 4.964, 1.03], [2.101, 2.168, 11.088], [8.631, 7.497, 1.725], [4.88, 4.229, 8.655], [10.208, 8.847, 8.963], [0.904, 10.524, 8.31], [5.831, 5.81, 3.94], [9.253, 1.207, 3.698], [9.96, 3.331, 6.835], [9.444, 9.446, 6.477], [1.861, 4.286, 9.059], [1.562, 8.135, 9.636], [0.065, 5.946, 8.599], [7.524, 10.464, 5.075], [2.186, 10.661, 10.376], [10.984, 6.579, 2.198], [8.161, 2.147, 10.123], [2.721, 1.823, 4.577], [1.138, 7.668, 4.171], [7.725, 10.266, 2.459], [6.931, 8.508, 11.243], [3.64, 6.085, 10.119], [6.209, 3.443, 0.852], [11.012, 0.185, 2.074], [3.384, 5.034, 4.503], [10.934, 1.061, 10.291], [5.321, 7.514, 8.772], [1.48, 9.448, 2.053], [0.986, 4.366, 6.239], [10.288, 3.818, 9.537], [4.086, 1.857, 1.552], [2.139, 10.115, 4.852], [2.794, 7.117, 2.177], [7.68, 3.946, 3.332], [9.372, 6.682, 7.141], [5.825, 1.104, 10.959], [3.926, 7.662, 4.471], [11.146, 3.151, 0.973], [5.902, 3.559, 5.22], [1.143, 5.739, 0.157], [8.665, 0.143, 8.38], [2.892, 4.154, 1.461], [11.217, 2.56, 4.381], [10.217, 9.491, 0.699], [5.756, 10.9, 8.729], [10.584, 0.582, 6.43], [10.431, 9.053, 3.202], [2.635, 6.438, 7.793], [0.78, 2.109, 8.182], [1.137, 4.595, 3.422], [7.655, 8.857, 8.293], [4.961, 6.085, 6.366]], "Si": [[10.903, 7.548, 3.629], [2.021, 9.587, 9.146], [6.828, 4.673, 4.508], [9.679, 6.43, 1.102], [4.498, 6.194, 4.823], [11.19, 9.842, 1.965], [4.692, 10.273, 7.65], [8.732, 6.578, 5.689], [2.652, 2.555, 1.29], [6.219, 2.085, 5.778], [5.62, 1.921, 1.064]], "Ta": [[10.155, 10.427, 7.805], [1.647, 1.081, 9.64], [8.316, 9.272, 1.01], [2.088, 3.7, 4.913], [9.795, 7.025, 8.982], [3.527, 0.136, 4.763], [1.767, 5.616, 1.925], [1.865, 6.202, 9.688], [7.199, 0.517, 9.722], [0.314, 3.921, 8.03], [9.938, 2.52, 10.787], [9.804, 1.991, 5.606], [2.683, 8.748, 3.475], [10.924, 1.984, 2.494], [4.375, 6.009, 8.193], [7.474, 0.439, 3.721]], "Ti": [[6.887, 7.851, 9.526], [7.405, 9.173, 6.416], [4.203, 2.743, 7.886], [7.844, 3.634, 1.599]]}}, "run_times": ["melt and quench on the learned potential PET-MAD-S 1.6 (with VASP's single points, to correct its pressure), 6 runs (98 to 102 atoms): 6,349 to 8,073 s each on 4 vCPUs (AMD EPYC).", "r²SCAN+rVV10 relaxation in VASP, 6 runs (98 to 102 atoms): 598 to 1,772 s each on 16 vCPUs (AMD EPYC, Intel Xeon).", "r²SCAN response to a field in VASP, 4 runs (98 atoms): 1,966 to 2,519 s each on 16 vCPUs (AMD EPYC).", "r²SCAN+rVV10 force constants in VASP, 4 runs (98 atoms): 497 to 1,247 s each on 16 vCPUs (AMD EPYC, Intel Xeon).", "r²SCAN+rVV10 elastic constants in VASP, 6 runs (98 to 102 atoms): 774 to 2,236 s each on 16 vCPUs (AMD EPYC, Intel Xeon).", "HSE06 levels in VASP, 4 runs (98 atoms): 189 to 272 s each on 16 vCPUs (AMD EPYC, Intel Xeon).", "r²SCAN optical spectrum in VASP, 4 runs (98 atoms): 435 to 930 s each on 16 vCPUs (AMD EPYC, Intel Xeon).", "r²SCAN response to a field in VASP (again, by damped steps, as the Born charges had missed their sum rule), 2 runs (98 atoms): 3,152 to 3,629 s each on 16 vCPUs (AMD EPYC)."]}